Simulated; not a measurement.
{"material": "amorphous In₇₆Ge₂₄ oxide", "family": "amorphous oxide semiconductors", "design": {"base": "In", "second": "Ge", "second_percent": 24, "third": null, "third_percent": 0, "fourth": null, "fourth_percent": 0}, "nominal_atomic_percent": {"Ge": 9.16, "In": 29.01, "O": 61.83}, "method": "One cell of this glass, which learned potentials quenched from the melt and DFT then relaxed. One cell's values scatter about the glass's. Springs kept the hot anions from pairing. So fast a quench leaves more disorder than a real glass has, and the composition may really crystallise or unmix. VASP then calculated the cells in r²SCAN+rVV10 at one k-point, without spin. A cell counts as relaxed if no force is over 0.15 eV/Å. A learned potential proposes how the ions follow a strain or a field, and directions in which it slides are pinned. That can leave one cell's modulus a fifth too high. The moduli are Voigt's averages, an upper bound. Neighbours are counted within 1.32 times the cation's usual distance to its three nearest anions, and their means are over the cations. The mean bond length averages each kind of bond's median. The formation energy is from the elements' crystals and molecules, whose runs had their own cutoff and k-meshes, with no correction. The electrons' responses are plain r²SCAN's. ε∞ is from our DFT code, by perturbation theory on a 3×3×3 mesh, with the cells as VASP had relaxed them. The ions' part of κ is VASP's, with Born charges from a finite field at one k-point. The spectrum is VASP's, of independent electrons on a 3×3×3 mesh, with the empty bands raised by HSE06's shift. Tauc's line is fitted where α is 30,000 to 200,000 per cm, and no gap is given where it ends well below the cells' lowest transitions. The index is at 633 nm, from our DFT code's ε∞, with that spectrum's dispersion.", "check_against_measurements": {"summary": "Against measurements on dense films and bulk glasses of oxides and oxynitrides, this method's mean error, and its root-mean-square error in a change, were: density 1% low and 5% (45 cases); Young's modulus 18% low and 21% (29 cases); index 1% high and 3% (34 cases); dielectric constant κ 3% low and 37% (76 cases); Tauc gap 13% low and 23% (31 cases, and 1 with no value). Over amorphous materials of all sorts, they were 1% high and 2% for 50 bond lengths, and 1% high and 13% for 53 coordination numbers. No formation energy or thermal conductivity was compared. Those cases had ε∞ from VASP's finite field at one k-point, so the index and κ with our DFT code's ε∞ haven't been compared with measurements.", "properties": {"density": {"bar": "met", "least_change_taken_as_resolved": "12%"}, "Young's modulus": {"bar": "missed, with an error in a change of 21% (23% among films), against a bar of 11% and 64% for predicting no change", "least_change_taken_as_resolved": "26%"}, "refractive index": {"bar": "missed, with an error in a change of 4.1% among films, against a bar of 3.5% and 19% for predicting no change", "least_change_taken_as_resolved": "7%"}, "dielectric constant κ": {"bar": "missed, with an error in a change of 37% (45% among films), against a bar of 15% and 90% for predicting no change", "least_change_taken_as_resolved": "57%"}, "mean bond length": {"bar": "missed, with an error in a change of 2.7% among films, against a bar of 2% and 22% for predicting no change", "least_change_taken_as_resolved": "4%"}, "mean coordination number": {"bar": "missed, with an error in a change of 13% (15% among films), against a bar of 10% and 69% for predicting no change", "least_change_taken_as_resolved": "17%"}}}, "atoms_in_the_cell": {"Ge": 9, "In": 30, "O": 63}, "density_g_per_cm3": 6.313, "youngs_modulus_gpa": 103.013, "mean_coordination": 5.333, "mean_bond_length_angstrom": 2.088, "formation_energy_ev_per_atom": -1.786, "static_dielectric_constant": 13.676, "refractive_index": 2.088, "bulk_modulus_gpa": 91.979, "shear_modulus_gpa": 39.218, "electronic_dielectric_constant": 4.142, "hse06_gap_between_levels_at_gamma_ev": 2.576, "failures": [], "structure_from_the_learned_potential": {"cubic_cell_side_angstrom": 11.055, "positions_angstrom": {"Ge": [[0.457, 7.467, 2.481], [10.444, 7.23, 5.266], [7.013, 5.348, 1.238], [0.087, 2.788, 8.108], [4.741, 3.807, 4.602], [2.82, 7.334, 10.686], [7.727, 4.33, 9.393], [6.22, 8.585, 5.712], [10.833, 0.391, 3.957]], "In": [[3.569, 9.595, 3.765], [4.108, 7.971, 7.914], [1.861, 4.43, 2.223], [0.069, 5.629, 9.965], [2.624, 3.992, 7.361], [7.986, 2.369, 6.807], [9.972, 0.144, 9.339], [9.187, 10.925, 1.375], [1.469, 0.151, 6.442], [6.884, 10.537, 8.615], [10.744, 3.646, 4.921], [3.616, 10.747, 9.432], [7.124, 1.738, 0.118], [7.883, 5.412, 4.226], [0.706, 8.333, 8.072], [1.565, 10.294, 1.028], [7.418, 1.734, 3.651], [6.885, 8.536, 2.827], [9.866, 3.686, 1.198], [9.281, 8.11, 10.964], [1.816, 2.592, 10.577], [4.721, 3.842, 10.599], [9.254, 10.223, 6.119], [4.393, 6.563, 2.398], [5.669, 5.25, 7.16], [2.472, 6.222, 5.113], [8.271, 7.273, 7.923], [4.95, 0.338, 6.114], [6.005, 7.99, 10.655], [4.469, 1.457, 1.872]], "O": [[4.32, 6.953, 9.813], [9.997, 2.889, 6.836], [1.577, 1.936, 7.589], [3.238, 10.943, 2.245], [9.311, 4.602, 10.265], [7.773, 8.629, 9.449], [5.778, 9.693, 4.189], [6.206, 7.304, 7.171], [3.136, 0.097, 5.188], [6.59, 6.345, 2.739], [8.37, 9.075, 1.556], [6.072, 4.869, 5.152], [6.554, 0.775, 2.024], [10.126, 7.331, 9.098], [2.521, 9.483, 7.954], [0.513, 1.621, 4.923], [0.948, 7.383, 6.105], [3.078, 3.031, 1.23], [1.569, 8.801, 2.497], [5.079, 0.629, 8.145], [0.711, 4.2, 0.346], [8.069, 0.103, 10.361], [7.091, 3.858, 0.08], [3.605, 4.839, 3.691], [7.374, 7.643, 4.742], [1.662, 6.913, 9.418], [5.223, 9.408, 9.358], [9.743, 5.621, 5.196], [8.021, 5.213, 7.812], [9.035, 0.246, 4.122], [2.143, 0.585, 10.542], [2.746, 9.063, 10.827], [10.811, 2.032, 9.668], [0.059, 0.252, 2.248], [8.375, 4.73, 2.227], [0.696, 4.391, 8.389], [10.809, 7.018, 0.92], [10.546, 9.975, 10.972], [8.647, 0.473, 7.668], [8.445, 3.258, 4.729], [3.749, 7.57, 4.112], [8.856, 1.902, 1.405], [2.695, 6.354, 1.073], [3.126, 3.63, 9.352], [5.917, 4.764, 9.124], [5.064, 1.753, 10.898], [9.524, 8.135, 6.473], [7.656, 2.653, 8.855], [7.538, 6.609, 0.084], [1.529, 4.421, 5.637], [5.321, 2.63, 3.474], [7.254, 9.699, 6.634], [4.313, 3.296, 6.233], [1.177, 6.117, 3.343], [5.237, 8.334, 1.498], [5.222, 5.145, 1.067], [4.632, 9.156, 6.296], [0.074, 3.546, 2.875], [6.646, 1.351, 5.604], [0.143, 10.117, 5.089], [10.977, 10.271, 7.743], [3.637, 6.029, 6.982], [10.204, 7.873, 3.645]]}}, "structure_relaxed_by_dft": {"cubic_cell_side_angstrom": 11.033, "positions_angstrom": {"Ge": [[0.451, 7.445, 2.472], [10.42, 7.227, 5.258], [7.007, 5.343, 1.237], [0.078, 2.776, 8.103], [4.743, 3.797, 4.587], [2.819, 7.323, 10.673], [7.707, 4.309, 9.386], [6.199, 8.54, 5.709], [10.838, 0.387, 3.957]], "In": [[3.533, 9.567, 3.744], [4.084, 7.961, 7.916], [1.864, 4.413, 2.231], [0.073, 5.626, 9.959], [2.61, 3.987, 7.354], [7.957, 2.386, 6.797], [9.947, 0.143, 9.321], [9.175, 10.899, 1.385], [1.499, 0.128, 6.455], [6.871, 10.52, 8.592], [10.722, 3.634, 4.915], [3.632, 10.788, 9.403], [7.101, 1.716, 0.108], [7.881, 5.408, 4.216], [0.705, 8.329, 8.064], [1.555, 10.273, 1.011], [7.423, 1.737, 3.619], [6.865, 8.54, 2.826], [9.85, 3.671, 1.198], [9.252, 8.094, 10.929], [1.805, 2.591, 10.559], [4.704, 3.832, 10.585], [9.224, 10.211, 6.103], [4.388, 6.546, 2.399], [5.642, 5.22, 7.147], [2.47, 6.212, 5.113], [8.26, 7.217, 7.906], [4.991, 0.285, 6.05], [5.992, 7.993, 10.637], [4.459, 1.445, 1.859]], "O": [[4.324, 6.931, 9.801], [9.973, 2.858, 6.823], [1.578, 1.928, 7.598], [3.22, 10.92, 2.226], [9.291, 4.591, 10.246], [7.759, 8.613, 9.406], [5.749, 9.687, 4.19], [6.205, 7.273, 7.168], [3.139, 0.095, 5.165], [6.581, 6.349, 2.733], [8.353, 9.052, 1.55], [6.064, 4.879, 5.13], [6.534, 0.742, 2.01], [10.105, 7.306, 9.077], [2.509, 9.509, 7.938], [0.534, 1.62, 4.928], [0.952, 7.382, 6.097], [3.086, 3.028, 1.223], [1.559, 8.789, 2.499], [5.077, 0.635, 8.083], [0.716, 4.198, 0.353], [8.062, 0.081, 10.356], [7.073, 3.831, 0.103], [3.596, 4.828, 3.683], [7.377, 7.632, 4.731], [1.669, 6.905, 9.389], [5.202, 9.408, 9.345], [9.727, 5.613, 5.212], [8.004, 5.152, 7.772], [9.03, 0.243, 4.105], [2.125, 0.59, 10.509], [2.739, 9.054, 10.797], [10.769, 2.034, 9.675], [0.073, 0.262, 2.238], [8.386, 4.748, 2.221], [0.681, 4.389, 8.375], [10.775, 6.99, 0.91], [10.536, 9.94, 10.951], [8.622, 0.481, 7.651], [8.437, 3.267, 4.702], [3.738, 7.552, 4.1], [8.822, 1.9, 1.434], [2.674, 6.339, 1.082], [3.116, 3.627, 9.335], [5.907, 4.759, 9.118], [5.034, 1.717, 10.846], [9.496, 8.129, 6.471], [7.631, 2.624, 8.858], [7.522, 6.596, 0.064], [1.528, 4.41, 5.627], [5.327, 2.634, 3.439], [7.204, 9.709, 6.599], [4.322, 3.32, 6.236], [1.161, 6.098, 3.35], [5.216, 8.333, 1.499], [5.21, 5.142, 1.065], [4.596, 9.098, 6.279], [0.081, 3.525, 2.872], [6.64, 1.385, 5.566], [0.161, 10.082, 5.085], [10.945, 10.251, 7.733], [3.619, 6.023, 6.981], [10.163, 7.859, 3.629]]}}, "run_times": ["r²SCAN response to a field in our DFT code, 4 runs (97 to 102 atoms): 26 to 28 s each on one H100."]}